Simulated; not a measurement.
{"formula": "Cs2AgBiBr6", "space_group": "Fm-3m", "property": "the electronic and static permittivities, Born charges and optical vibrations at Γ", "method": {"name": "the dielectric response, starting from the crystal as relaxed in PBEsol", "program": "our DFT code", "run_in": "PBEsol", "as_run": ["Our DFT code calculated the response to a field and the vibrations at Γ by perturbation theory in PBEsol, for the relaxed crystal."], "by_quantity": ["birefringence: PBEsol, of the electrons alone, at long wavelengths; in size", "refractive index: PBEsol, of the electrons alone, at long wavelengths"], "in_general": "Perturbation theory gives the electronic permittivity and, except in most magnets, the Born charges. Where it can't take the ground state's functional, another stands in. Harmonic vibrations give the ions' part. Against measurements, r²SCAN's electronic permittivity was typically 5% off (HSE06's 2%), at worst 31% high or 66% low, and the top frequency 3%. Across 120 crystals, r²SCAN's static permittivity was typically 4% off below 20, and 21% above. Our DFT code gives the electrons' response and force constants. A repeat uses VASP. Our own scripts take slopes where runs give only forces or Berry phases, impose symmetry and sum rules, find the modes, and apply Gonze and Lee's formulas."}, "notes": ["Our DFT code calculated the response to a field and the vibrations at Γ by perturbation theory in PBEsol, for the relaxed crystal."], "caution": "Some of these results are doubtful; see the notes after them.", "values": {"electronic_permittivity": 5.48, "static_permittivity": 15.7, "refractive_index": 2.342, "birefringence": 0, "lowest_optical_vibration_at_Γ_in_cm⁻¹": -17, "highest_vibration_at_Γ_without_the_longitudinal_shift_in_cm⁻¹": 174, "highest_vibration_at_Γ_with_the_longitudinal_shift_in_cm⁻¹": 176}, "structure": {"cell": {"a": 11.188}, "sites": [["Cs", "8c", 0.25, 0.25, 0.25], ["Ag", "4a", 0, 0, 0], ["Bi", "4b", 0.5, 0.5, 0.5], ["Br", "24e", 0.2461, 0, 0]], "relaxed_in": "PBEsol", "starting_structure": "a calculated one from the Materials Project"}, "notes_on_the_results": {"notes": ["Electronic permittivity ε∞, with the ions held: 5.48. Well below the gap and above the vibrations, the mean gives a refractive index of 2.342.", "Born charges in e, as means over directions: Cs +1.36, Ag +1.80, Bi +4.85, Br −1.56 (principal values −3.14, −0.77 and −0.77).", "Static permittivity, with the ions free and the cell held: 15.7. Of the 10.2 that the ions add to the mean, 4.65 comes from the vibration at 31 cm⁻¹ (kinetic energy 75% Cs and 13% Br), 3.15 from that at 50 cm⁻¹ (65% Br, 22% Ag and 13% Bi) and 2.39 from that at 145 cm⁻¹ (72% Br and 26% Bi). No mean frequency of the polar vibrations is given, since the lowest vibration came out imaginary.", "Optical vibrations at Γ, without the longitudinal shift, in cm⁻¹: 17i (×3), 31 (×3), 31* (×3), 38 (×3), 50* (×3), 63 (×3), 101* (×3), 133 (×2), 145* (×3), 174. Those marked * are infrared-active. The lowest one's kinetic energy is 100% Br, and the highest one's 100% Br. With the field that a long polar wave brings, the highest frequency in any direction is 176 cm⁻¹, and that vibration's kinetic energy is 68% Br and 27% Bi.", "The lowest frequency is too near zero to tell whether the crystal would distort, since for such a vibration a real one under 20 cm⁻¹ can't be told from an imaginary one."], "on_the_method": {"caveats": ["No mean frequency of the polar vibrations is given, since the lowest vibration came out imaginary.", "The lowest frequency is too near zero to tell whether the crystal would distort, since for such a vibration a real one under 20 cm⁻¹ can't be told from an imaginary one."]}}, "run_times": {"this_calculation": ["Our DFT code, PBEsol DFPT Γ-point phonons, permittivity and Born charges with their ground state (10 atoms, 4×4×4 k-mesh, 4×4×4 k-mesh for the field's response in a reduced basis): 42 s on 16 vCPUs (AMD EPYC).", "Our DFT code, PBEsol DFPT Γ-point phonons with their ground state (10 atoms, 6×6×6 k-mesh): 76 s on 16 vCPUs (AMD EPYC).", "Together these used 31 vCPU-minutes."]}}